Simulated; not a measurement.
{"formula": "CoSb2S2O4F12", "space_group": "P-1", "property": "relaxed structure and formation energy", "method": {"name": "r²SCAN+U+rVV10 (U = 2.3 eV on Co)", "program": "dft", "known_error": "On oxides and halides with a U in our tests, it missed measured formation enthalpies by 0.03 eV per atom and volumes by 2% on average; but in 131 F-rich crystals, r²SCAN+rVV10, mostly without a U, made every volume smaller than the measured one, by 6% on average. Its competing phases and elements may have used one too. Put on one zero, their energies agreed within 0.13 meV per atom in nine of ten, but about one magnetic run in fifty ended in another state."}, "notes": ["A learned potential took the relaxation's first steps, and DFT finished it. No distortion of lower symmetry was looked for, except any that an order of spins or orbitals brings, so the crystal may be unstable against one.", "The values with spin–orbit coupling rest on a further run, with no atom moved and the spins started along c. All the others leave it out.", "The hull is built from a list of measured and predicted phases of these elements, in the same method. Most of those were relaxed by a learned potential and then loosely by DFT, which in a few left the potential's cell as it was.", "The energies of the metals with a U, and of O₂, F₂ and Cl₂, each have a shift that is fitted to measured formation enthalpies.", "In our tests on fluorides of Cr and Co, the method favoured the metal's higher valence by about 0.2 eV per metal atom, which bears on the energy above the hull.", "A label such as O1 counts that element's sites, in the structure's order.", "Our list of phases has no other structure of this formula, so none was compared.", "In our tests on five chlorides and bromides, the gap in r²SCAN with a U was up to 1.5 eV too narrow. We have tested no fluoride, whose gap may be several eV too narrow.", "r²SCAN+U+rVV10 can choose the wrong magnetic order, or give one to a crystal that really has none."], "caution": "Some of these results are doubtful; see the notes after them.", "values": {"formation_energy_eV_per_atom": -2.08, "energy_above_hull_meV_per_atom": 20, "band_gap_eV": 3.41, "gap_is_direct": false, "least_direct_gap_eV": 3.42, "density_g_per_cm3": 3.57, "volume_Å3_per_atom": 14.57, "magnetic_order": "ferromagnetic", "kind_of_order_is_decided_in_this_method": false, "net_moment_μB_per_formula_unit": 3.0, "formation_energy_with_spin_orbit_eV_per_atom": -2.076, "band_gap_with_spin_orbit_eV": 3.4, "dimensions_of_bonding": 1, "is_polar": false, "nearest_neighbours_Å": {"S–O": 1.43, "Sb–F": 1.87, "Co–O": 2.03}, "neighbours": {"Co": "2 O at 2.03 Å and 4 F at 2.06 Å [CoO₂F₄ octahedron]", "Sb": "6 F at 1.87 to 1.95 Å [SbF₆ octahedron, angles 85 to 95°]", "S": "2 O at 1.43 and 1.47 Å (116° apart)", "O1": "1 S at 1.47 Å and 1 Co at 2.03 Å (S–O–Co 135°)", "O2": "1 S at 1.43 Å", "F1 and F6": "1 Sb at 1.94 to 1.95 Å and 1 Co at 2.06 Å (Sb–F–Co 136 to 143°)", "F2, F3, F4 and F5": "1 Sb at 1.87 to 1.88 Å"}, "shortest_distances_of_other_pairs_Å": {"Co–Sb": 3.72}, "lowest_mixture_of_other_formulas": [{"formula": "CoSb2F12", "space_group": "P-1", "share_of_atoms": 0.332, "formation_energy_eV_per_atom": -2.457, "structure_is_by_analogy": true}, {"formula": "CoS2O6F2", "space_group": "P-3", "share_of_atoms": 0.281, "formation_energy_eV_per_atom": -1.643, "structure_is_by_analogy": true}, {"formula": "Sb2F7", "space_group": "P2_1/m", "share_of_atoms": 0.226, "formation_energy_eV_per_atom": -2.499, "structure_is_from": "the Materials Project"}, {"formula": "SOF2", "space_group": "P2_1/c", "share_of_atoms": 0.149, "formation_energy_eV_per_atom": -1.65, "structure_is_from": "the Materials Project"}, {"formula": "Sb2S19F12", "space_group": "P2_1/c", "share_of_atoms": 0.012, "formation_energy_eV_per_atom": -1.047, "structure_is_from": "the Materials Project"}], "energy_above_that_mixture_meV_per_atom": 20}, "measured": ["Measured at an unlisted temperature: a = 5.026 Å, b = 7.749 Å, c = 8.555 Å, α = 94.92°, β = 91.77° and γ = 97.86° (Lork et al., Journal of Fluorine Chemistry 110, 109, 2001; COD 1534703). The relaxed volume is 6.8% smaller. In the measured cell, the relaxed fractional coordinates put every atom within 0.20 Å of its measured place.", "Measured: volume 15.64 Å³/atom (diffraction)."], "structure": {"cell": {"a": 4.913, "b": 7.674, "c": 8.28, "alpha": 97.97, "beta": 90.69, "gamma": 97.92}, "sites": [["Co", "1a", 0, 0, 0], ["Sb", "2i", 0.4656, 0.7628, 0.2372], ["S", "2i", -0.0267, 0.6782, 0.7018], ["O", "2i", 0.1055, 0.7928, 0.8458], ["O", "2i", 0.2958, 0.2891, 0.342], ["F", "2i", 0.1957, 0.9132, 0.1896], ["F", "2i", 0.2639, 0.7022, 0.417], ["F", "2i", 0.2575, 0.5743, 0.1], ["F", "2i", 0.2641, 0.3805, 0.734], ["F", "2i", 0.3274, 0.0396, 0.6395], ["F", "2i", 0.3522, 0.1632, 0.9553]], "relaxed_in": "r²SCAN+U+rVV10 (U = 2.3 eV on Co)", "before_relaxation": {"source": "a measured one from the Crystallography Open Database", "space_group": "P-1", "cell": {"a": 5.026, "b": 7.749, "c": 8.555, "alpha": 94.92, "beta": 91.77, "gamma": 97.86}, "sites": [["Co", "1a", 0, 0, 0], ["Sb", "2i", 0.4709, 0.7601, 0.2356], ["S", "2i", 0.0012, 0.6993, 0.7061], ["O", "2i", 0.1034, 0.8011, 0.8509], ["O", "2i", 0.2594, 0.2781, 0.347], ["F", "2i", 0.2164, 0.9122, 0.1779], ["F", "2i", 0.2679, 0.6986, 0.405], ["F", "2i", 0.27, 0.5832, 0.1034], ["F", "2i", 0.2713, 0.3826, 0.7278], ["F", "2i", 0.3331, 0.0501, 0.6463], ["F", "2i", 0.3377, 0.1612, 0.9439]]}}, "notes_on_the_results": {"notes": ["Another state ties with parallel spins, which are shown by convention.", "The lowest orders that were compared lie within 1 meV per magnetic atom of each other, so in this method the crystal would order only below about 10 K, if at all, unless other pairs of spins couple more strongly.", "Its volume ends 7% smaller than in the measured structure from which it began. The calculation leaves out thermal and zero-point expansion.", "Through its 2 O and 4 F, Co shares corners with 4 Sb. Through its 6 F, Sb shares corners with 2 Co. That count leaves out S.", "The strongest bonds, judged by their lengths, form chains, and the shortest contact between those is S–F at 2.79 Å.", "The formation energy is relative to Co's fitted energy, rhombohedral Sb, orthorhombic S₈, O₂'s fitted energy and F₂'s fitted energy.", "The magnetic order is undecided, since the lowest states are too close to rank with confidence.", "Occupations of the d shells' natural orbitals, out of 1 for each spin, with U = 2.3 eV on Co: Co, majority 1.00 × 2, 0.99 × 3 and minority 1.00, 0.99, 0.11, 0.07, 0.03.", "The electrons with a U may settle in several states, and this is the lowest that a search found in this cell.", "The band gap is indirect, from the zone-boundary point k = (0, 0.5, 0) to a point near k = (0.05, 0.2, −0.07). At their nearest, the two edges' k-points lie 0.26 Å⁻¹ apart. Both edges of the gap belong to the minority spin. The least direct gap within one spin lies at a point near k = (0.07, 0.28, −0.08). Here k is in the reciprocal axes of the conventional cell."]}, "run_times": {"relaxation_and_ground_state": ["The learned potential PET-OMat, first guess at the structure, which DFT may not use (21 atoms): 13 s on 4 vCPUs (Intel Xeon).", "r²SCAN+U+rVV10 single point, 5 runs (21 atoms, spin-polarised): from 12 s (20 k-points, light settings) to 68 s (36 k-points) on 4 vCPUs, summing to 2.4 min.", "r²SCAN+U+rVV10 single point, 13 runs (light settings): from 6 s (21 atoms, 36 k-points) to 21 s (42 atoms, 24 k-points, spin-polarised) on 16 vCPUs, summing to 3.1 min.", "r²SCAN+U+rVV10 search for the lowest filling of the orbitals, 2 runs (21 atoms, spin-polarised, light settings): 55 s (12 k-points) and 1.9 min (8 k-points) on 4 vCPUs.", "r²SCAN+U+rVV10 relaxation, 2 runs (21 atoms, spin-polarised): 35 s (36 k-points, 2 steps) and 4.3 min (32 k-points, 11 steps) on 4 vCPUs (Intel Xeon).", "r²SCAN+U+rVV10 relaxation, 2 runs (spin-polarised, 2 steps): 47 s (21 atoms, 144 k-points) and 4.5 min (42 atoms, 72 k-points) on 16 vCPUs.", "r²SCAN+U+rVV10 single point with band energies, 2 runs (21 atoms, spin-polarised): 13 s (24 k-points, bands at 22 k-points) and 91 s (144 k-points, bands at 149 k-points) on 16 vCPUs.", "r²SCAN+U+rVV10 single point with band energies, 2 runs (21 atoms, 144 k-points, spin-polarised): 4 s (bands at 15 k-points) and 4 s (bands at 61 k-points) on one H100 GPU.", "r²SCAN+U+rVV10+SOC single point with band energies (21 atoms, 24 k-points, bands at 22 k-points): 1.8 min on 16 vCPUs (AMD EPYC).", "Together these used 3.9 vCPU-hours and 8 s of an H100."]}}